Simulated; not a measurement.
{"formula": "CuScTe2", "space_group": "P-42_1m", "property": "orbital make-up of the electronic states", "method": {"name": "r²SCAN+rVV10, with Löwdin's projections of the states", "program": "our DFT code", "known_error": "In our tests on 61 crystals, our DFT code and VASP agreed within 0.05 eV on a centre and 1 point on a share nine times in ten, but another choice of orbitals often changes a share by 10 to 60% of itself, and typically moves a centre by 0.1 eV, or by 0.3 for an early metal's d and 0.7 for a metal's p."}, "notes": ["Our DFT code projects the states on free atoms' orbitals, made orthogonal by Löwdin's method, and our own script averages over energy, so counts and shares are approximate.", "A shell's centre is the mean energy of the middle 80% of its filled states, over all its element's atoms, and its marks are the means around their 10% and 90% points. Its count includes its share of the bonds, so a formally empty shell has one too.", "Energies are from the valence-band top, and states are counted down to −12 eV, or −17 for Sc 3d, Te 5s and Te 5p. A shell may have gaps between its marks, so its centre is a mean and needn't be a level. Weight in a distant band can pull a mark far out, and the centre too.", "The shares of the highest filled and the lowest empty state are means over any states that are degenerate with them. Those within 0.3 eV can differ, since a flatter band nearby can outweigh that state.", "The rest of the states lies in shells that aren't named, such as most elements' outer s, or in no orbital, as between the atoms. Most metals' empty p shells aren't projected on, so their neighbours' counts and shares take in part of that weight.", "The d shell of Sc is wide enough to take in part of the neighbours' states, so its weight in the filled states can be too high.", "These states are calculated without spin–orbit coupling, which would split Te 5p.", "The remaining notes are on the crystal's structure and ground state.", "r²SCAN+rVV10 puts Cu's and Ag's filled d levels too high, so such a compound's gap is typically 0.6 to 1.1 eV too narrow, and can close.", "With spin–orbit coupling a gap in r²SCAN+rVV10 is usually too narrow, so it needn't be nearer the real one than the gap without."], "caution": "The crystal's structure or ground state is in some doubt; see the notes after the results.", "values": {"filled_shells": {"Cu 3d": {"electrons_per_atom": 9.8, "centre_eV": -2.39, "lower_mark_eV": -3.5, "upper_mark_eV": -1.4}, "Sc 3d": {"electrons_per_atom": 1.8, "centre_eV": -2.83, "lower_mark_eV": null, "upper_mark_eV": -1.0}, "Te 5s": {"electrons_per_atom": 1.8, "centre_eV": -11.57, "lower_mark_eV": -12.2, "upper_mark_eV": -9.5}, "Te 5p": {"electrons_per_atom": 4.7, "centre_eV": -3.21, "lower_mark_eV": -5.1, "upper_mark_eV": -1.0}}, "shares_within_0.3_eV_of_the_valence_band_top_percent": {"Te 5p": 67, "Cu 3d": 18, "Sc 3d": 12, "Te 5s": 1, "the rest": 3}, "shares_within_0.3_eV_of_the_conduction_band_bottom_percent": {"Sc 3d": 76, "Te 5p": 3, "Cu 3d": 2, "the rest": 18}, "shares_of_the_highest_filled_state_percent": {"Te 5p": 72, "Cu 3d": 16, "Sc 3d": 10, "the rest": 2}, "shares_of_the_lowest_empty_state_percent": {"Sc 3d": 70, "Cu 3d": 3, "Te 5s": 1, "Te 5p": 1, "the rest": 25}}, "structure": {"cell": {"a": 6.595, "c": 4.549}, "sites": [["Cu", "2a", 0, 0, 0], ["Sc", "2c", 0, 0.5, 0.2041], ["Te", "4e", 0.2003, 0.7003, 0.7227]], "relaxed_in": "r²SCAN+rVV10", "starting_structure": "a calculated one from the Alexandria database"}, "ground_state": {"method": "r²SCAN+rVV10", "program": "our DFT code", "energy_above_hull_meV_per_atom": 57, "magnetic_order": "none"}, "notes_on_the_results": {"notes": ["Part of Sc 3d lies far down, among the s bands, which pull its lower mark down to −7.6 eV, so that isn't given as a value.", "The remaining notes are on the crystal's structure and ground state.", "Another structure of this formula, one built by analogy with a form of AgScS₂, in space group R3m, lies 49 meV per atom below the crystal."]}, "run_times": {"this_property": ["Our DFT code, r²SCAN+rVV10 single point with density of states (8 atoms, 175 k-points, 972-point k-mesh for the density of states): 23 s on 16 vCPUs (Intel Xeon)."]}}